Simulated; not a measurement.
{"series": "on bare wurtzite ZnO(10-10): HY dissociates at a bond to H", "what_changes": "the molecule HY", "about": "These values are gathered from the members' own records, and the series may have further members that aren't given here. A pair of members is compared in the methods that have both. The methods disagree on it if two put it in opposite orders, each by more than any stated margin, and it's otherwise too close to tell if one is within that margin. Signs are counted likewise. A percentage is null where the mean size is within the margin. Agreement between methods doesn't show that they're right.", "quantities": [{"quantity": "the barrier from the lowest earlier minimum on the surface to the saddle, in eV", "methods_and_checks": ["Plane-wave PAW DFT on slabs in the DFT code, with no zero-point terms. A learned potential proposed the structures, r²SCAN+rVV10 converged them, and any other method is a single point on those. This sort of step missed our check against measurements. Against 2 measured activation energies of water's and methanol's sticking on Si(001), with zero-point terms added, r²SCAN+rVV10 was off by 0.45 eV on average (123% of their mean size), and too low in each. On the same structures the error was 0.27 eV (74%) in HSE06-D3(BJ), 0.33 eV (92%) in rev-vdW-DF2, 0.15 eV (40%) in RPBE. An apparent activation energy of sticking is only a rough measure of the saddle's energy from the gas. No precursor was checked. RPBE has no dispersion term, so can put a state that dispersion binds, as it does a large adsorbed molecule, far too high. The methods' agreement is therefore also counted without it."], "members": [{"member": "MeOH", "r²SCAN+rVV10": 0.64, "HSE06-D3(BJ)": 0.61, "rev-vdW-DF2": 0.63, "RPBE": 0.56}, {"member": "N₂H₄", "note": "Its own record lists a doubt.", "r²SCAN+rVV10": 0.7, "HSE06-D3(BJ)": 0.69, "rev-vdW-DF2": 0.71, "RPBE": 0.65}], "agreement": {"margin": 0.03, "all methods but RPBE": {"on_each_member's_sign": {"agree": 2, "disagree": 0}, "on_each_pair's_order": {"agree": 1, "disagree": 0}}, "all methods": {"on_each_member's_sign": {"agree": 2, "disagree": 0}, "on_each_pair's_order": {"agree": 1, "disagree": 0}}, "HSE06-D3(BJ) against r²SCAN+rVV10": {"on_each_member's_sign": {"agree": 2, "disagree": 0}, "on_each_pair's_order": {"agree": 1, "disagree": 0}, "mean_difference": -0.02, "mean_absolute_difference_as_percent_of_the_mean_size": 3.0, "mean_absolute_difference_in_changes_between_members_as_percent_of_their_mean_size": 33.3}, "rev-vdW-DF2 against r²SCAN+rVV10": {"on_each_member's_sign": {"agree": 2, "disagree": 0}, "on_each_pair's_order": {"agree": 1, "disagree": 0}, "mean_difference": 0.0, "mean_absolute_difference_as_percent_of_the_mean_size": 1.5, "mean_absolute_difference_in_changes_between_members_as_percent_of_their_mean_size": 33.3}, "RPBE against r²SCAN+rVV10": {"on_each_member's_sign": {"agree": 2, "disagree": 0}, "on_each_pair's_order": {"agree": 1, "disagree": 0}, "mean_difference": -0.065, "mean_absolute_difference_as_percent_of_the_mean_size": 9.7, "mean_absolute_difference_in_changes_between_members_as_percent_of_their_mean_size": 50.0}}}, {"quantity": "the largest rise on the whole way from the reactants to the products, any desorption included, in eV", "methods_and_checks": ["Plane-wave PAW DFT on slabs in the DFT code, with no zero-point terms. A learned potential proposed the structures, r²SCAN+rVV10 converged them, and any other method is a single point on those. This sort of step missed our check against measurements. Against 2 measured activation energies of water's and methanol's sticking on Si(001), with zero-point terms added, r²SCAN+rVV10 was off by 0.45 eV on average (123% of their mean size), and too low in each. On the same structures the error was 0.27 eV (74%) in HSE06-D3(BJ), 0.33 eV (92%) in rev-vdW-DF2, 0.15 eV (40%) in RPBE. An apparent activation energy of sticking is only a rough measure of the saddle's energy from the gas. No precursor was checked. RPBE has no dispersion term, so can put a state that dispersion binds, as it does a large adsorbed molecule, far too high. The methods' agreement is therefore also counted without it."], "members": [{"member": "MeOH", "r²SCAN+rVV10": 0.64, "HSE06-D3(BJ)": 0.61, "rev-vdW-DF2": 0.63, "RPBE": 0.56}, {"member": "N₂H₄", "note": "Its own record lists a doubt.", "r²SCAN+rVV10": 0.7, "HSE06-D3(BJ)": 0.69, "rev-vdW-DF2": 0.71, "RPBE": 0.65}], "agreement": {"margin": 0.03, "all methods but RPBE": {"on_each_member's_sign": {"agree": 2, "disagree": 0}, "on_each_pair's_order": {"agree": 1, "disagree": 0}}, "all methods": {"on_each_member's_sign": {"agree": 2, "disagree": 0}, "on_each_pair's_order": {"agree": 1, "disagree": 0}}, "HSE06-D3(BJ) against r²SCAN+rVV10": {"on_each_member's_sign": {"agree": 2, "disagree": 0}, "on_each_pair's_order": {"agree": 1, "disagree": 0}, "mean_difference": -0.02, "mean_absolute_difference_as_percent_of_the_mean_size": 3.0, "mean_absolute_difference_in_changes_between_members_as_percent_of_their_mean_size": 33.3}, "rev-vdW-DF2 against r²SCAN+rVV10": {"on_each_member's_sign": {"agree": 2, "disagree": 0}, "on_each_pair's_order": {"agree": 1, "disagree": 0}, "mean_difference": 0.0, "mean_absolute_difference_as_percent_of_the_mean_size": 1.5, "mean_absolute_difference_in_changes_between_members_as_percent_of_their_mean_size": 33.3}, "RPBE against r²SCAN+rVV10": {"on_each_member's_sign": {"agree": 2, "disagree": 0}, "on_each_pair's_order": {"agree": 1, "disagree": 0}, "mean_difference": -0.065, "mean_absolute_difference_as_percent_of_the_mean_size": 9.7, "mean_absolute_difference_in_changes_between_members_as_percent_of_their_mean_size": 50.0}}}, {"quantity": "the saddle's energy from the gas, in eV", "methods_and_checks": ["Plane-wave PAW DFT on slabs in the DFT code, with no zero-point terms. A learned potential proposed the structures, r²SCAN+rVV10 converged them, and any other method is a single point on those. This sort of step missed our check against measurements. Against 2 measured activation energies of water's and methanol's sticking on Si(001), with zero-point terms added, r²SCAN+rVV10 was off by 0.45 eV on average (123% of their mean size), and too low in each. On the same structures the error was 0.27 eV (74%) in HSE06-D3(BJ), 0.33 eV (92%) in rev-vdW-DF2, 0.15 eV (40%) in RPBE. An apparent activation energy of sticking is only a rough measure of the saddle's energy from the gas. No precursor was checked. RPBE has no dispersion term, so can put a state that dispersion binds, as it does a large adsorbed molecule, far too high. The methods' agreement is therefore also counted without it."], "members": [{"member": "MeOH", "r²SCAN+rVV10": -0.79, "HSE06-D3(BJ)": -0.74, "rev-vdW-DF2": -0.65, "RPBE": -0.13}, {"member": "N₂H₄", "note": "Its own record lists a doubt.", "r²SCAN+rVV10": -1.28, "HSE06-D3(BJ)": -1.15, "rev-vdW-DF2": -1.12, "RPBE": -0.44}], "agreement": {"margin": 0.03, "all methods but RPBE": {"on_each_member's_sign": {"agree": 2, "disagree": 0}, "on_each_pair's_order": {"agree": 1, "disagree": 0}}, "all methods": {"on_each_member's_sign": {"agree": 2, "disagree": 0}, "on_each_pair's_order": {"agree": 1, "disagree": 0}}, "HSE06-D3(BJ) against r²SCAN+rVV10": {"on_each_member's_sign": {"agree": 2, "disagree": 0}, "on_each_pair's_order": {"agree": 1, "disagree": 0}, "mean_difference": 0.09, "mean_absolute_difference_as_percent_of_the_mean_size": 8.7, "mean_absolute_difference_in_changes_between_members_as_percent_of_their_mean_size": 16.3}, "rev-vdW-DF2 against r²SCAN+rVV10": {"on_each_member's_sign": {"agree": 2, "disagree": 0}, "on_each_pair's_order": {"agree": 1, "disagree": 0}, "mean_difference": 0.15, "mean_absolute_difference_as_percent_of_the_mean_size": 14.5, "mean_absolute_difference_in_changes_between_members_as_percent_of_their_mean_size": 4.1}, "RPBE against r²SCAN+rVV10": {"on_each_member's_sign": {"agree": 2, "disagree": 0}, "on_each_pair's_order": {"agree": 1, "disagree": 0}, "mean_difference": 0.75, "mean_absolute_difference_as_percent_of_the_mean_size": 72.5, "mean_absolute_difference_in_changes_between_members_as_percent_of_their_mean_size": 36.7}}}, {"quantity": "the adsorption energy, in eV", "methods_and_checks": ["Plane-wave PAW DFT on slabs in the DFT code, with no zero-point terms. A learned potential proposed the structures, r²SCAN+rVV10 converged them, and any other method is a single point on those. This sort of step missed our check against measurements. Against 2 measured activation energies of water's and methanol's sticking on Si(001), with zero-point terms added, r²SCAN+rVV10 was off by 0.45 eV on average (123% of their mean size), and too low in each. On the same structures the error was 0.27 eV (74%) in HSE06-D3(BJ), 0.33 eV (92%) in rev-vdW-DF2, 0.15 eV (40%) in RPBE. An apparent activation energy of sticking is only a rough measure of the saddle's energy from the gas. No precursor was checked. RPBE has no dispersion term, so can put a state that dispersion binds, as it does a large adsorbed molecule, far too high. The methods' agreement is therefore also counted without it."], "members": [{"member": "MeOH", "r²SCAN+rVV10": -1.43, "HSE06-D3(BJ)": -1.35, "rev-vdW-DF2": -1.28, "RPBE": -0.7}, {"member": "N₂H₄", "note": "Its own record lists a doubt.", "r²SCAN+rVV10": -1.98, "HSE06-D3(BJ)": -1.84, "rev-vdW-DF2": -1.82, "RPBE": -1.09}], "agreement": {"margin": 0.03, "all methods but RPBE": {"on_each_member's_sign": {"agree": 2, "disagree": 0}, "on_each_pair's_order": {"agree": 1, "disagree": 0}}, "all methods": {"on_each_member's_sign": {"agree": 2, "disagree": 0}, "on_each_pair's_order": {"agree": 1, "disagree": 0}}, "HSE06-D3(BJ) against r²SCAN+rVV10": {"on_each_member's_sign": {"agree": 2, "disagree": 0}, "on_each_pair's_order": {"agree": 1, "disagree": 0}, "mean_difference": 0.11, "mean_absolute_difference_as_percent_of_the_mean_size": 6.5, "mean_absolute_difference_in_changes_between_members_as_percent_of_their_mean_size": 10.9}, "rev-vdW-DF2 against r²SCAN+rVV10": {"on_each_member's_sign": {"agree": 2, "disagree": 0}, "on_each_pair's_order": {"agree": 1, "disagree": 0}, "mean_difference": 0.155, "mean_absolute_difference_as_percent_of_the_mean_size": 9.1, "mean_absolute_difference_in_changes_between_members_as_percent_of_their_mean_size": 1.8}, "RPBE against r²SCAN+rVV10": {"on_each_member's_sign": {"agree": 2, "disagree": 0}, "on_each_pair's_order": {"agree": 1, "disagree": 0}, "mean_difference": 0.81, "mean_absolute_difference_as_percent_of_the_mean_size": 47.5, "mean_absolute_difference_in_changes_between_members_as_percent_of_their_mean_size": 29.1}}}, {"quantity": "the reaction energy, in eV", "methods_and_checks": ["Plane-wave PAW DFT on slabs in the DFT code, with no zero-point terms. A learned potential proposed the structures, r²SCAN+rVV10 converged them, and any other method is a single point on those. This sort of step missed our check against measurements. Against 2 measured activation energies of water's and methanol's sticking on Si(001), with zero-point terms added, r²SCAN+rVV10 was off by 0.45 eV on average (123% of their mean size), and too low in each. On the same structures the error was 0.27 eV (74%) in HSE06-D3(BJ), 0.33 eV (92%) in rev-vdW-DF2, 0.15 eV (40%) in RPBE. An apparent activation energy of sticking is only a rough measure of the saddle's energy from the gas. No precursor was checked. RPBE has no dispersion term, so can put a state that dispersion binds, as it does a large adsorbed molecule, far too high. The methods' agreement is therefore also counted without it."], "members": [{"member": "MeOH", "r²SCAN+rVV10": -1.31, "HSE06-D3(BJ)": -1.21, "rev-vdW-DF2": -1.16, "RPBE": -0.69}, {"member": "N₂H₄", "note": "Its own record lists a doubt. On a finer k-mesh, r²SCAN+rVV10 gives -1.7 eV.", "r²SCAN+rVV10": -1.72, "HSE06-D3(BJ)": -1.63, "rev-vdW-DF2": -1.55, "RPBE": -0.95}], "agreement": {"margin": 0.03, "all methods but RPBE": {"on_each_member's_sign": {"agree": 2, "disagree": 0}, "on_each_pair's_order": {"agree": 1, "disagree": 0}}, "all methods": {"on_each_member's_sign": {"agree": 2, "disagree": 0}, "on_each_pair's_order": {"agree": 1, "disagree": 0}}, "HSE06-D3(BJ) against r²SCAN+rVV10": {"on_each_member's_sign": {"agree": 2, "disagree": 0}, "on_each_pair's_order": {"agree": 1, "disagree": 0}, "mean_difference": 0.095, "mean_absolute_difference_as_percent_of_the_mean_size": 6.3, "mean_absolute_difference_in_changes_between_members_as_percent_of_their_mean_size": 2.4}, "rev-vdW-DF2 against r²SCAN+rVV10": {"on_each_member's_sign": {"agree": 2, "disagree": 0}, "on_each_pair's_order": {"agree": 1, "disagree": 0}, "mean_difference": 0.16, "mean_absolute_difference_as_percent_of_the_mean_size": 10.6, "mean_absolute_difference_in_changes_between_members_as_percent_of_their_mean_size": 4.9}, "RPBE against r²SCAN+rVV10": {"on_each_member's_sign": {"agree": 2, "disagree": 0}, "on_each_pair's_order": {"agree": 1, "disagree": 0}, "mean_difference": 0.695, "mean_absolute_difference_as_percent_of_the_mean_size": 45.9, "mean_absolute_difference_in_changes_between_members_as_percent_of_their_mean_size": 36.6}}}]}